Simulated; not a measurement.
{"formula": "Cs2NaErCl6", "space_group": "Fm-3m", "property": "point defect", "of": {"defect": "interstitial H"}, "method": {"name": "r²SCAN+rVV10 supercell at one k-point, searched from several starting structures in PBEsol, corrected for its size, and set against HSE06's band edges", "program": "VASP 6.6.1, with our DFT code for the band edges and the permittivity, and pydefect 0.10.1 for the correction", "known_error": "Hydrogen's levels were 0.07 eV from measured ones on average in eight semiconductors, though in wide gaps it came out deep where a shallow state is also seen; formation energies were 0.5 eV off for Schottky and Frenkel pairs, nearly all in halides, and a like calculation of neutral oxygen vacancies was 0.8 eV off."}, "notes": ["Charges from +1 to −1 were calculated, in a supercell of 50 atoms whose images lie 10.6 Å apart. There, at one mean-value k-point, away from Γ, VASP relaxed ten defect structures with PBEsol, and then, with r²SCAN+rVV10, the best at each charge that the defect held. A relaxation stops, often at its first step in the second functional, once it is predicted to gain under 4 meV more in the first or 8 meV in the second, and that gain is counted. One that runs out of steps may have up to 50 meV left. The size correction (after Kumagai and Oba) uses a static permittivity of 7.1.", "Only its likeliest places were calculated, so a lower one may have been missed. Only the nearest neighbours are listed, so longer bonds may be left out. HSE06 often makes so wide a gap too narrow, by a few tenths of an eV or, in the widest, by over 2 eV, so levels may lie further from one edge or both than is given, and one just inside the true gap may be missed. The edges' error also passes into the formation energies of charged states, and of those with a shallow or localised carrier.", "The remaining notes are on the crystal's structure and ground state.", "Er is calculated as trivalent, with its 4f electrons held in the core, so their moment and levels are left out. Its PAW file is pslibrary's, regenerated with an added f projector that was set by agreement with VASP.", "The gap in r²SCAN+rVV10 is usually too narrow, but the 4f levels that are left out, above all Pr's and Tb's, can really lie inside a wide gap, and make the real one narrower still."], "structure": {"cell": {"a": 10.59}, "sites": [["Cs", "8c", 0.25, 0.25, 0.25], ["Na", "4a", 0, 0, 0], ["Er", "4b", 0.5, 0.5, 0.5], ["Cl", "24e", 0.2555, 0, 0]], "relaxed_in": "r²SCAN+rVV10", "starting_structure": "a calculated one from the Materials Project"}, "values": {"host_band_gap_eV": 6.71, "stable_charges": [1, -1], "transition_levels": [{"charges": "+1/-1", "above_valence_band_eV": 3.76, "below_conduction_band_eV": 2.95}], "formation_energy_with_fermi_level_at_valence_band_top_eV": {"+1": -0.89, "0": 3.17, "-1": 6.63}, "formation_energy_with_fermi_level_in_mid_gap_eV": 2.47, "growth_for_these_energies": {"favours_the_defect": "most", "chemical_potentials_from_elements_at_0_K_eV": {"H": -0.71}, "in_equilibrium_with": ["H₂ gas at 1000 K and 1 bar"]}, "capture_of_a_carrier": {"charge_before": -1, "captures": "hole", "zero_phonon_line_eV": 3.47, "relaxation_energy_eV": 1.53, "mean_phonon_energy_meV": 40, "huang_rhys_factor": 38.5, "classical_barrier_to_nonradiative_capture_eV": 0.62, "emission_peak_if_radiative_eV": 1.94, "emission_width_at_300_K_eV": 0.72}}, "ground_state": {"method": "r²SCAN+rVV10", "program": "our DFT code", "energy_above_hull_meV_per_atom": 0, "magnetic_order_without_4f_moments": "none"}, "notes_on_the_results": {"notes": ["Aligned by the mean electrostatic potential, HSE06's valence-band top lies 0.56 eV below r²SCAN+rVV10's, and its conduction-band bottom 0.31 eV above r²SCAN+rVV10's, whose gap is 5.85 eV with the supercell's settings. The 4f electrons of Er are held in the core, so any band edge, level or trapping that they would bring is left out. Unless it is said below, a deep level stays put while those edges move, so its depth changes by that edge's shift.", "The level (+1/−1) takes more than one electron at once (negative U), and there the charge 0 lies 0.29 eV higher.", "At a charge of +1, it has 2 Cl at 1.47 to 1.69 Å. At a charge of −1, it has 1 Er at 2.03 Å and 2 Cs at 2.91 Å, and 2 Cl atoms have moved 0.7 to 0.9 Å away from it.", "At a charge of −1 the defect can capture a hole from the valence-band top, which frees 3.47 eV. The atoms then move, by 6.8 amu^½ Å in mass-weighted distance, and give 1.53 eV to phonons, so the emission peaks at 1.94 eV. Of that relaxation, 0.40 eV is the correction for the cell's size, mostly for the ions' polarisation beyond it. The motion and its forces are only those within the cell. By the forces that set off that motion, the phonons' mean energy is 40 meV, and so the Huang–Rhys factor is 38. That makes the band 0.58 eV wide at half its height in the cold, and 0.72 eV at 300 K. The two states' parabolas cross 0.62 eV up, which is the classical barrier to capture without light. Any error in HSE06's gap passes into these energies. This capture is at the level (0/−1), 3.47 eV above the valence-band top and 3.25 eV below the conduction-band bottom. That isn't among the levels above, since the state at a charge of 0 misses being stable by 0.29 eV where it comes nearest. In that state, with one unpaired electron and 75% of the atoms' spin on one H and one Cl, it has 2 Cl at 2.27 to 2.35 Å and 1 Er at 2.38 Å. Stiff modes rule the phonons' mean energy, so the Huang–Rhys factor is a lower bound. The hole is taken from its band's edge, though by this method it first traps itself in this crystal, by 0.93 eV, which would lower the zero-phonon line by as much. In our tests in GaN, this method's emission peaks were 0.15 to 0.9 eV too low.", "H₂ is taken as no richer than at 1000 K and 1 bar, and all else is at 0 K. Steam and hydrogen's other gaseous compounds are counted only as solids at 0 K, so in a crystal that hydrogen reduces easily the true formation energy is higher. With the Fermi level less than 0.89 eV above the valence-band top, or less than 0.08 eV below the conduction-band bottom, its energy is below zero, so it would form until it had pushed the Fermi level back."]}, "run_times": {"this_property": ["Our DFT code, r²SCAN single point, 2 runs (10 atoms): 7 s (3×3×3 k-mesh) and 7 s (5×5×5 k-mesh) on 4 vCPUs (AMD EPYC).", "Our DFT code, r²SCAN single point with band energies, 3 runs (10 atoms): from 7 s (3×3×3 k-mesh, bands at 2 k-points) to 10 s (3×3×3 k-mesh, bands at 20 k-points) on 4 vCPUs (AMD EPYC), summing to 26 s.", "Our DFT code, HSE06 single point (10 atoms, 16 k-points): 16 s on 16 vCPUs (AMD EPYC).", "Our DFT code, r²SCAN DFPT Γ-point phonons, permittivity and Born charges with their ground state (10 atoms, 3×3×3 k-mesh, 4×4×4 k-mesh for the field's response in a reduced basis, 10×10×10 k-mesh for the sum of the electric susceptibility): 4.0 min on 4 vCPUs (AMD EPYC).", "pydefect, finite-size charge corrections, 11 runs: 2 to 4 s each on 4 vCPUs, summing to 28 s.", "Its runs, timed or not, include those on the perfect crystal, and any on an element, but not those behind its hull of competing phases."]}}